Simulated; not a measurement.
{"formula": "Li2O", "space_group": "Fm-3m", "property": "the gap and the moments in a hybrid functional", "method": {"name": "a hybrid functional, starting from the crystal as relaxed in r²SCAN", "program": "dft", "settings": {"hybrid": "PBE0"}, "run_in": "PBE0", "as_run": ["The DFT code calculated the crystal as relaxed in r²SCAN, with no atom moved, in PBE0, which has 25% exact exchange at every range, with the rest of exchange and correlation from PBE."], "in_general": "Bands and any moments are made self-consistent in the hybrid from the ground state's magnetic order, with atoms held and without spin–orbit coupling. The less a crystal screens, the more exact exchange it needs. In our tests against 125 nonmagnetic solids' measured gaps, HSE06 was mostly nearer where PBE0 gave under 5 eV, which averaged 0.5 too wide. PBE0 was nearer above. Beyond 6.5 eV both fell short. The DFT code gives the levels and the moments, and our own scripts find the band edges among them."}, "notes": ["The DFT code calculated the crystal as relaxed in r²SCAN, with no atom moved, in PBE0, which has 25% exact exchange at every range, with the rest of exchange and correlation from PBE."], "values": {"band_gap_by_PBE0_in_eV": 7.39}, "structure": {"cell": {"a": 4.573}, "sites": [["Li", "8c", 0.25, 0.25, 0.25], ["O", "4a", 0, 0, 0]], "relaxed_in": "r²SCAN", "starting_structure": "a measured one from the Crystallography Open Database"}, "notes_on_the_results": {"notes": ["Band gap (PBE0): 7.39 eV, indirect, from Γ to X. The least direct gap is 7.89 eV, at Γ. r²SCAN's own gap is 5.77 eV, and its least direct gap is 6.20 eV."]}, "run_times": {"this_calculation": ["PBE0 single point with band energies (3 atoms, 6×6×6 k-mesh, bands at 1 k-point): 2 s on 16 vCPUs (Intel Xeon)."]}}